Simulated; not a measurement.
{"material": "amorphous Ge₂As₃Se₅", "nominal_atomic_percent": {"As": 30.0, "Ge": 20.0, "Se": 50.0}, "how_its_cells_were_made": "A learned potential (a NEP) cooled 6 melts of about 100 atoms (starting temperature 1200 K) at 0.7 K/ps, under 0.3 GPa, and another, PET-MAD, annealed them. VASP, in r²SCAN+rVV10 without spin, then relaxed each glass's atoms and volume at 0 K. The melts were cooled under a load, which was chosen to bring six trial glasses near their measured densities. So fast a quench leaves more disorder than a real glass has, and the composition may really crystallise or unmix.", "cell": "Number 5 of 6. One cell's values scatter about the glass's.", "atoms_in_the_cell": {"As": 30, "Ge": 20, "Se": 50}, "structure": {"method": "A learned potential's quench, last relaxed in r²SCAN+rVV10 by our DFT code.", "cubic_cell_side_angstrom": 14.43, "positions_angstrom": {"As": [[12.99, 3.05, 2.63], [9.07, 10.4, 7.71], [13.72, 6.14, 5.35], [2.18, 11.76, 0.3], [7.58, 9.25, 0.26], [11.15, 3.97, 6.68], [6.73, 5.6, 13.64], [2.81, 5.09, 3.19], [14.38, 3.86, 4.54], [12.26, 8.74, 11.71], [4.74, 3.55, 7.49], [13.14, 10.42, 8.95], [11.95, 6.91, 13.32], [10.43, 4.04, 12.07], [7.83, 0.1, 8.25], [0.79, 2.3, 1.74], [8.97, 10.76, 2.86], [0.83, 2.24, 11.16], [13.78, 5.06, 11.51], [4.72, 8.21, 12.8], [7.13, 7.86, 12.69], [6.7, 9.88, 6.92], [1.35, 5.31, 12.92], [1.42, 8.22, 11.37], [13.59, 7.84, 0.23], [13.82, 7.27, 10.38], [6.0, 11.78, 8.4], [0.89, 4.65, 0.76], [1.78, 13.74, 1.79], [10.3, 2.41, 8.45]], "Ge": [[5.48, 12.29, 2.21], [6.14, 5.68, 1.59], [2.91, 3.52, 11.95], [11.7, 0.88, 11.43], [4.77, 4.16, 4.33], [1.1, 10.02, 9.65], [11.18, 7.67, 7.51], [11.52, 12.99, 2.84], [0.1, 12.6, 3.25], [5.28, 1.1, 13.42], [6.68, 2.94, 10.33], [0.13, 13.4, 9.97], [4.17, 8.78, 9.32], [2.64, 10.5, 3.84], [8.87, 4.42, 14.01], [9.49, 6.84, 2.19], [2.25, 6.98, 4.68], [8.64, 2.34, 11.7], [8.63, 12.52, 1.13], [4.41, 5.76, 11.76]], "Se": [[0.89, 11.39, 5.16], [4.55, 11.82, 0.05], [0.19, 7.65, 3.69], [12.43, 1.96, 9.45], [0.63, 4.14, 9.69], [1.89, 9.82, 1.68], [11.83, 5.54, 8.42], [0.17, 0.45, 0.34], [5.54, 5.41, 6.22], [1.58, 0.76, 9.46], [7.3, 7.22, 3.01], [12.96, 4.87, 1.01], [3.9, 8.72, 4.79], [9.62, 8.51, 9.09], [7.07, 2.61, 7.94], [6.3, 5.27, 10.15], [6.96, 14.07, 1.9], [4.59, 10.07, 11.29], [7.81, 2.19, 13.96], [13.93, 9.74, 13.16], [2.94, 6.79, 9.87], [12.95, 11.25, 2.09], [6.59, 13.35, 6.6], [5.08, 1.34, 10.86], [9.83, 0.5, 7.0], [6.23, 8.06, 8.41], [9.61, 7.52, 5.72], [13.21, 2.78, 6.36], [3.74, 2.79, 14.15], [13.51, 12.6, 8.0], [8.15, 11.73, 9.53], [9.85, 4.53, 1.76], [13.06, 14.31, 4.07], [11.81, 2.45, 13.24], [9.44, 0.17, 11.21], [2.67, 9.89, 7.85], [6.67, 10.68, 3.48], [1.3, 6.18, 6.72], [9.89, 12.34, 4.43], [3.9, 6.46, 1.54], [8.15, 11.32, 13.54], [9.89, 8.33, 0.35], [11.02, 7.69, 3.8], [3.79, 12.6, 3.84], [6.31, 3.55, 2.64], [12.95, 9.17, 6.9], [1.68, 11.91, 10.93], [4.14, 2.23, 5.55], [10.5, 13.97, 0.91], [13.07, 13.43, 11.83]]}}, "density": {"method": "The volume that VASP's r²SCAN+rVV10 gave after the learned potential's quench.", "known_error": "It was about 4% under the measured density in 32 chalcogenide glasses and films.", "g_per_cm3": 4.23}, "thermal_conductivity": {"method": "Calculated by the harmonic theory of Allen and Feldman, in r²SCAN+rVV10 without spin, by our plane-wave PAW DFT code. That relaxed the cell's atoms again at its volume, to 0.003 eV/Å, and found its force constants by perturbation theory, at 300 eV and Γ. They were interpolated to 4×4×4 wavevectors. The long-ranged forces of the Born charges are left out in this cell, and the levels there are smeared by 0.05 eV. A mode's diffusivity sums its couplings to the others by the heat flux, and we gave that sum's delta function a Gaussian's standard deviation of 0.41 meV, which is four spacings of the lower half of the modes. The modes have Bose–Einstein statistics, and the structure is frozen at every temperature. Anharmonicity, the long free paths of sound waves, any electrons' heat and a film's interfaces are left out.", "known_error": "It usually reads low, and it failed its check on changes. For about 35 chalcogenide glasses and films at room temperature, it gave a median of about 0.75 of the measured value, and 0.6 to 1.15 for eight in ten. Most bulk selenides read about 0.7, as did Ge₂Sb₂Te₅, the best-measured film, while one laboratory's films and two Te-rich glasses mostly read high. It followed the changes among bulk Ge–Ga–Se glasses, but among like tellurides it did worse than assuming none. Other temperatures are unchecked, and many such glasses soften or crystallise below 600 K.", "at_300_k_w_per_m_k": 0.149, "along_x_y_and_z_at_300_k_w_per_m_k": [0.185, 0.149, 0.113], "by_temperature_w_per_m_k": {"100 K": 0.133, "150 K": 0.142, "200 K": 0.146, "250 K": 0.148, "300 K": 0.149, "400 K": 0.15, "500 K": 0.15, "600 K": 0.151}, "notes_on_the_results": {"cautions": ["Its response to a field was very uneven, or off by over 10% by the program's estimate, so it was run again without the field."]}}, "run_times": ["r²SCAN+rVV10 relaxation, perturbation theory with a field and Allen–Feldman sums in our DFT code (100 atoms): 1,040 s on 16 vCPUs (AMD EPYC).", "r²SCAN+rVV10 relaxation, perturbation theory and Allen–Feldman sums in our DFT code (100 atoms): 964 s on 16 vCPUs (AMD EPYC)."]}